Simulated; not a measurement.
{"formula": "NbV2Ir", "space_group": "Ama2", "property": "Bader charges", "method": {"name": "r²SCAN, with Bader's analysis of the density", "program": "our DFT code", "known_error": "In our tests on over 100 crystals, our DFT code's and VASP's mean charges of an element differed by 0.01 e in the median, and by about 0.3 e at most, in perchlorates, where our DFT code's match a calculation with all the electrons."}, "notes": ["A Bader charge is not an oxidation state: in a salt it's usually smaller, and in an alloy it also counts how the atoms share the space.", "Our own script averages the atoms' charges, and gives any maximum of the density on a bond between two like atoms of a non-metal or metalloid to those atoms.", "Electrons between the atoms, as in an electride, count as an atom's unless the density has a maximum there.", "The values leave out spin–orbit coupling."], "structure": {"cell": {"a": 4.892, "b": 6.943, "c": 6.935}, "sites": [["Nb", "4b", 0.25, 0.1283, 0], ["V", "4a", 0, 0, 0.3775], ["V", "4b", 0.25, 0.3774, 0.2477], ["Ir", "4b", 0.25, 0.2449, 0.624]], "relaxed_in": "r²SCAN", "starting_structure": "a calculated one from the Open Quantum Materials Database"}, "values": {"mean_charges_e": {"Nb": 0.75, "V": 0.8, "Ir": -2.35}, "mean_basin_volumes_Å3": {"Nb": 14.1, "V": 10.8, "Ir": 23.1}}, "ground_state": {"method": "r²SCAN", "program": "our DFT code", "energy_above_hull_meV_per_atom": 55, "magnetic_order": "none"}, "run_times": {"this_property": ["Our DFT code, r²SCAN single point with Bader charges (8 atoms, 700 k-points): 49 s on 4 vCPUs (AMD EPYC)."]}}